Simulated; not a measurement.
{"formula": "Ca2Pt2GaGe3", "space_group": "Cm", "property": "Bader charges", "method": {"name": "r²SCAN, with Bader's analysis of the density", "program": "our DFT code", "known_error": "In our tests on over 100 crystals, our DFT code's and VASP's mean charges of an element differed by 0.01 e in the median, and by about 0.3 e at most, in perchlorates, where our DFT code's match a calculation with all the electrons."}, "notes": ["Sites are numbered by element in the order of the structure's list, and are given only where an element's atoms differ by 0.05 e or more.", "A Bader charge is not an oxidation state: in a salt it's usually smaller, and in an alloy it also counts how the atoms share the space.", "Our own script averages the atoms' charges, and gives any maximum of the density on a bond between two like atoms of a non-metal or metalloid to those atoms.", "Electrons between the atoms, as in an electride, count as an atom's unless the density has a maximum there.", "The values leave out spin–orbit coupling."], "structure": {"cell": {"a": 10.488, "b": 4.279, "c": 6.776, "beta": 91.13}, "sites": [["Ca", "2a", 0, 0, 0], ["Ca", "2a", 0.1562, 0, 0.4993], ["Pt", "2a", 0.2802, 0, 0.9968], ["Pt", "2a", 0.8763, 0, 0.5056], ["Ga", "2a", 0.4362, 0, 0.3037], ["Ge", "2a", 0.4418, 0, 0.6998], ["Ge", "2a", 0.7143, 0, 0.8004], ["Ge", "2a", 0.7194, 0, 0.2007]], "relaxed_in": "r²SCAN", "starting_structure": "a calculated one from the Open Quantum Materials Database"}, "values": {"mean_charges_e": {"Ca": 1.39, "Pt": -1.31, "Ga": 0.18, "Ge": -0.11}, "charges_of_unlike_sites_e": {"Pt1": -1.28, "Pt2": -1.35, "Ge1": -0.11, "Ge2": -0.07, "Ge3": -0.14}, "mean_basin_volumes_Å3": {"Ca": 13.1, "Pt": 24.3, "Ga": 17.7, "Ge": 19.8}}, "ground_state": {"method": "r²SCAN", "program": "our DFT code", "energy_above_hull_meV_per_atom": 54, "magnetic_order": "none"}, "run_times": {"this_property": ["Our DFT code, r²SCAN single point with Bader charges (8 atoms, 576 k-points): 17 s on 16 vCPUs (AMD EPYC)."]}}